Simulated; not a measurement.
{"formula": "Ba8Sr2Mg", "space_group": "C2/m", "property": "electric field gradients and quadrupole couplings", "method": {"name": "r²SCAN", "program": "dft", "known_error": "In our tests on 74 crystals, none a known magnet or with a U, 83 quadrupole couplings lay typically 10% from the measured ones, but small ones can be far off, and in four salts with nearly degenerate d orbitals Fe's Mössbauer splittings were mostly 1.6 to 3 times too large."}, "notes": ["The gradients are those of the magnetic state, whose order, uneven filling of the orbitals or slight distortion can give a site a gradient or an asymmetry that the structure's symmetry forbids."], "caution": "Some of these results are doubtful; see the notes after them.", "values": {"sites": null}, "structure": {"cell": {"a": 23.694, "b": 6.976, "c": 8.014, "beta": 87.76}, "sites": [["Ba", "4i", 0.0791, 0, 0.3968], ["Ba", "4i", 0.1576, 0, 0.886], ["Ba", "4i", 0.2599, 0, 0.3304], ["Ba", "4i", 0.4579, 0, 0.2395], ["Sr", "4i", 0.3483, 0, 0.8009], ["Mg", "2a", 0, 0, 0]], "relaxed_in": "r²SCAN", "starting_structure": "a calculated one from the Alexandria database"}, "ground_state": {"method": "r²SCAN", "program": "dft", "energy_above_hull_meV_per_atom": 31, "magnetic_order": "antiferromagnetic"}, "notes_on_the_results": {"notes": ["The gradients are for atoms at rest. Vzz is the tensor's principal value of largest size, in 10²¹ V/m², and η its asymmetry. C_Q is the size of eQVzz/h, for ²⁵Mg, which has spin 5/2 and Q = +199 mb (Stone, IAEA, INDC(NDS)-0833, 2021). A site's number counts its element's sites in the structure's order. None is given as a value, since a gradient at Mg didn't settle.", "The gradient at Mg didn't settle, since its Vzz of about +0.30 changes by 0.27 on a coarser mesh of k-points.", "Vzz at other sites: Ba1 −5.25 (with η = 1.00, so of unsure sign), Ba2 −4.86, Ba3 +1.81, Ba4 +2.42, Sr +1.14. Vzz at Ba2, Ba3, Ba4 and Sr is unsure, since it changes much with the k-points.", "At another element's site that isn't called unsure, a coarser mesh of k-points may change the gradient by up to a quarter, or by 0.04 × 10²¹ V/m² where it is small.", "The remaining notes are on the crystal's structure and ground state.", "The crystal's relaxation moved far from the starting structure.", "DFT often gives a metal weak moments that the real one lacks, so this one's may not be real."]}, "run_times": {"this_property": ["r²SCAN single point with electric field gradients, with its SCF unconverged, 2 runs (22 atoms, 144 k-points, spin-polarised): 12 to 24 min each on 16 vCPUs (AMD EPYC).", "r²SCAN single point with electric field gradients (22 atoms, 144 k-points, spin-polarised): 14 min on 32 vCPUs (AMD EPYC).", "r²SCAN single point with electric field gradients (22 atoms, 72 k-points, spin-polarised): 24 min on 16 vCPUs (AMD EPYC).", "Together these used 23 vCPU-hours."]}}